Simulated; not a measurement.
{"formula": "MnGeP2", "space_group": "I-42d", "property": "relaxed structure and ground state", "method": {"name": "PBE", "program": "VASP 6.6.1", "in_general": "The crystal is relaxed with density functional theory in VASP, a plane-wave PAW code, using PBE, a GGA functional, with spin. DFT starts from a learned potential's guess (PET-MAD or PET-OMat) where that lies near the starting structure, and from the starting structure too where the guess goes far. A few collinear magnetic orders are tried wherever a moment survives, and the relaxation keeps the starting symmetry unless such an order lowers it. All this is at 0 K, for perfectly ordered crystals, without zero-point energy, spin–orbit coupling, a Hubbard U or long-range dispersion forces. VASP gives the energies, forces and stresses, and our own optimiser moves the atoms and the cell, with the stress corrected for the finite cutoff."}, "structure": {"cell": {"a": 5.547, "c": 10.581}, "sites": [["Mn", "4a", 0, 0, 0], ["Ge", "4b", 0, 0, 0.5], ["P", "8d", 0.2515, 0.25, 0.125]], "relaxed_in": "PBE", "starting_structure": "a calculated one from the Alexandria database", "before_relaxation": {"space_group": "I-42d", "cell": {"a": 5.5, "c": 10.689}, "sites": [["Mn", "4a", 0, 0, 0], ["Ge", "4b", 0, 0, 0.5], ["P", "8d", 0.2387, 0.25, 0.125]]}}, "values": {"volume_Å3_per_atom": 20.35, "density_g_per_cm3": 3.87, "formation_energy_eV_per_atom": -0.093, "band_gap_eV": 0.42, "least_direct_gap_eV": 0.6, "magnetic_order": "antiferromagnetic", "net_spin_moment_μB_per_formula_unit": 0.0, "largest_atomic_spin_moment_μB": 3.43}, "notes_on_the_results": {"notes": ["Relaxed MnGeP₂: space group I-42d, 8 atoms in the primitive cell, 20.35 Å³ per atom, 3.87 g/cm³", "Neighbours: Mn has 4 P at 2.37 Å [MnP₄ tetrahedron]. Ge has 4 P at 2.36 Å [GeP₄ tetrahedron]. P has 2 Ge at 2.36 Å and 2 Mn at 2.37 Å. The shortest Mn–Mn distance is 3.83 Å, Mn–Ge 3.83 Å and Ge–Ge 3.83 Å.", "Formation energy: −0.093 eV per atom, from α-Mn (space group I-43m, taken as ferrimagnetic, unlike the real metal), Ge (space group Fd-3m) and black P (space group Cmce; measured enthalpies usually start from red P or else from white P, which lies higher).", "Magnetism: antiferromagnetic, with no net moment. Spins are opposed in all of the Mn–Mn pairs at 3.83 Å and in none at 5.55 Å. The spins form alternating (001) layers, 2.6 Å apart. The moments within atomic spheres, whose radii are about 0.4 of each atom's shortest bond and so grow with it, are Mn ±3.43 μB.", "This is the lowest state found from seven collinear starts. On the structure relaxed from parallel spins, rougher runs with fewer k-points give the states these energies in meV per Mn, by the share of Mn–Mn pairs that are opposed: this order (all at 3.83 Å and none at 5.48 Å), −178; 3/4 at 3.83 Å and half at 5.48 Å, −140; half at 3.83 Å and all at 5.48 Å, −61; half at 3.83 Å and none at 5.48 Å, −55; parallel, 0. With each relaxed and with the full k-points, this state lies 252 meV per Mn below parallel spins. The list leaves out further states, from −6.4 up. In the list, the states at −140, −61, −55 and 0 are metals.", "Band gap (PBE): 0.42 eV, indirect, from the zone-boundary point k = (0.5, 0.5, 0.5) to the zone-boundary point k = (0, 0, 1). The least direct gap is 0.60 eV, at a point near k = (0.05, 0.01, 1). Here k is in the reciprocal axes of the conventional cell."]}, "run_times": {"this_calculation": ["The learned potential PET-OMat, first guess at the structure, which DFT may not use (8 atoms): 13 s on 4 vCPUs (AMD EPYC).", "VASP, PBE single point, 7 runs (8 atoms): from 19 s (147 k-points, light settings) to 82 s (288 k-points, spin-polarised) on 16 vCPUs, summing to 6.0 min.", "VASP, PBE single point, 4 runs (16 atoms, 64 k-points, spin-polarised, light settings): 75 s to 2.3 min each on 32 vCPUs, summing to 7.1 min.", "The learned potential PET-OMat, finite-difference Hessian to precondition DFT's relaxation, 3 runs (8 atoms): 10 to 11 s each on 4 vCPUs (AMD EPYC), summing to 32 s.", "VASP, PBE relaxation, 3 runs (8 atoms, spin-polarised): from 3.9 min (75 k-points, 5 steps) to 7.5 min (147 k-points, 8 steps) on 16 vCPUs, summing to 16 min.", "VASP, PBE single point with band energies, 3 runs (8 atoms, 147 k-points, spin-polarised): from 71 s (bands at 15 k-points) to 5.4 min (bands at 165 k-points) on 16 vCPUs, summing to 8.0 min.", "Together these used 12 vCPU-hours."]}}